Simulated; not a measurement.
{"formula": "Ca2Au2Sn", "space_group": "Immm", "property": "plasma frequency and Fermi velocity", "method": {"name": "r²SCAN", "program": "The DFT code and BoltzTraP2 26.3.1", "known_error": "In our tests on 28 metals, its plasma frequencies missed the measured ones by 13% in the median and were mostly too high, most of all in the magnets Fe and FeSn, at 1.7 and 2.6 times the measured."}, "notes": ["BoltzTraP2 interpolated the bands from 698 irreducible k-points. The sums over the Fermi surface are at 300 K, without spin–orbit coupling. The plasma frequency is Drude's, unscreened. All electrons are taken to have one mean free path λ, which isn't calculated. Correlations that make electrons heavier are left out."], "structure": {"cell": {"a": 4.482, "b": 6.396, "c": 8.55}, "sites": [["Ca", "4i", 0, 0, 0.2946], ["Au", "4g", 0, 0.2853, 0], ["Sn", "2b", 0, 0.5, 0.5]], "relaxed_in": "r²SCAN", "starting_structure": "a calculated one from the Alexandria database"}, "values": {"plasma_frequency_eV": 3.94, "rms_fermi_velocity_1e5_m_per_s": 7.37, "resistivity_times_mean_free_path_1e-16_ohm_m2": 25.4, "lowest_plasma_frequency_eV": 2.09, "highest_plasma_frequency_eV": 4.96, "resistivity_times_mean_free_path_along_best_axis_1e-16_ohm_m2": 18.0, "resistivity_times_mean_free_path_along_worst_axis_1e-16_ohm_m2": 63.1}, "ground_state": {"method": "r²SCAN", "program": "dft", "energy_above_hull_meV_per_atom": 27, "magnetic_order": "none"}, "notes_on_the_results": {"notes": ["The plasma frequency is 4.96 eV along b, 4.19 along a and 2.09 along c, with a root mean square of 3.94. On their own k-mesh, these sums have 0.27 states per eV and atom at the Fermi level.", "The resistivity times λ is 18.0 × 10⁻¹⁶ Ω m² along b, 21.4 along a and 63.1 along c, with a harmonic mean of 25.4."]}, "run_times": {"this_property": ["r²SCAN single point with band energies, 4 runs (5 atoms, 360 k-points): from 19 s (bands at 106 k-points) to 28 s (bands at 320 k-points) on 4 vCPUs (AMD EPYC), summing to 97 s.", "r²SCAN single point with band energies (5 atoms, 360 k-points, bands at 698 k-points): 10 s on 16 vCPUs (AMD EPYC).", "BoltzTraP2, band interpolation and Boltzmann transport, 3 runs (5 atoms, 4 bands): from 9 s (106 irreducible k-points) to 10 s (268 irreducible k-points) on 4 vCPUs (AMD EPYC), summing to 28 s.", "Together these used 11 vCPU-minutes."]}}